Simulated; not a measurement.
{"formula": "Rh3In2Se2", "space_group": "R-3m", "property": "relaxed structure and formation energy", "method": {"name": "r²SCAN", "program": "dft", "known_error": "On compounds other than oxides and halides in our tests, it missed measured formation enthalpies by 0.06 eV per atom and volumes by 1.6% on average. Its competing phases and elements may have used any of our builds. Put on one zero, their energies agreed within 0.13 meV per atom in nine of ten, but about one magnetic run in fifty ended in another state."}, "notes": ["A learned potential took the relaxation's first steps, and DFT finished it. No distortion of lower symmetry was looked for, except any that an order of spins or orbitals brings, so the crystal may be unstable against one.", "The hull is built from a list of measured and predicted phases of these elements, in the same method. Most of those were relaxed by a learned potential and then loosely by DFT, which in a few left the potential's cell as it was.", "In our tests the cohesive energies of 22 transition metals missed by 0.4 eV per atom on average, and a compound carries its elements' errors in proportion.", "The states at the Fermi level are averaged over about 0.1 eV.", "A label such as In1 counts that element's sites, in the structure's order.", "The formation energy is relative to fcc Rh, tetragonal In and trigonal Se.", "Our list of phases has no other structure of this formula, so none was compared."], "structure": {"cell": {"a": 5.677, "c": 14.122}, "sites": [["Rh", "9d", 0.5, 0, 0.5], ["In", "3a", 0, 0, 0], ["In", "3b", 0, 0, 0.5], ["Se", "6c", 0, 0, 0.2902]], "relaxed_in": "r²SCAN", "before_relaxation": {"source": "a calculated one, made by putting other elements into a structure from the Materials Project or the Crystallography Open Database and relaxing it with the learned potential PET-OMat", "space_group": "R-3m", "cell": {"a": 5.715, "c": 14.156}, "sites": [["Rh", "9d", 0.5, 0, 0.5], ["In", "3a", 0, 0, 0], ["In", "3b", 0, 0, 0.5], ["Se", "6c", 0, 0, 0.2911]]}}, "values": {"formation_energy_eV_per_atom": -0.517, "energy_above_hull_meV_per_atom": 7, "cohesive_energy_eV_per_atom": 4.26, "band_gap_eV": 0.0, "states_at_fermi_level_per_eV_per_atom": 0.48, "unenhanced_sommerfeld_coefficient_mJ_per_K2_per_mol_of_atoms": 1.13, "density_g_per_cm3": 8.8, "volume_Å3_per_atom": 18.77, "magnetic_order": "none", "dimensions_of_bonding": 3, "is_polar": false, "nearest_neighbours_Å": {"Rh–Se": 2.39, "Rh–In": 2.84}, "neighbours": {"Rh": "2 Se at 2.39 Å (180° apart), 4 Rh at 2.84 Å and 4 In (2 at 2.84 and 2 at 2.87 Å)", "In1": "6 Rh at 2.87 Å and 6 Se at 3.33 Å", "In2": "6 Rh at 2.84 Å and 2 Se at 2.96 Å", "Se": "3 Rh at 2.39 Å and 4 In (1 at 2.96 and 3 at 3.33 Å) [distorted SeRh₃ trigonal pyramid]"}, "lowest_mixture_of_other_formulas": [{"formula": "RhIn", "space_group": "Pm-3m", "share_of_atoms": 0.524, "formation_energy_eV_per_atom": -0.515, "structure_is_from": "the Materials Project"}, {"formula": "Rh2Se3", "space_group": "Pbcn", "share_of_atoms": 0.417, "formation_energy_eV_per_atom": -0.512, "structure_is_from": "the Materials Project"}, {"formula": "In2Se3", "space_group": "P6_1", "share_of_atoms": 0.059, "formation_energy_eV_per_atom": -0.692, "structure_is_from": "the Materials Project"}], "energy_above_that_mixture_meV_per_atom": 7}, "notes_on_the_results": {"notes": ["Through its 6 Se, In1 shares edges with 6 In, and corners with 6 In (In–Se–In 79°). Through its 2 Se, In2 shares corners with 6 In (In–Se–In 79°). That count leaves out Rh.", "The relaxed crystal is itself among the listed phases, one built by analogy with a form of Rh₃In₂S₂.", "No lower state came from starting with parallel spins."]}, "run_times": {"relaxation_and_ground_state": ["The learned potential PET-MAD, first guess at the structure, which DFT may not use (7 atoms): 8 s on 4 vCPUs (AMD EPYC).", "r²SCAN single point, 5 runs (7 atoms): from 7 s (6×6×6 k-mesh, light settings) to 14 s (9×9×9 k-mesh) on 4 vCPUs (AMD EPYC), summing to 50 s.", "r²SCAN relaxation (7 atoms, 7×7×7 k-mesh, 5 steps): 15 s on 4 vCPUs (AMD EPYC).", "r²SCAN single point with band energies (7 atoms, 7×7×7 k-mesh, bands at 189 k-points): 14 s on 4 vCPUs (AMD EPYC).", "Together these used 5.8 vCPU-minutes."]}}